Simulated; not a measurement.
{"formula": "Ti4CN", "space_group": "P2/m", "property": "magnetic moments under pressure", "method": {"name": "r²SCAN, from cells of slightly less and more volume with the shape and atoms relaxed, at 0 K", "program": "dft", "known_error": "In our tests of r²SCAN on three strongly magnetic metals, the net moment's fall with pressure was within 12% of the measured one in two of them, but three times too small in YFe₂, and in 29 crystals whose d ln m/d ln V was 1 or more, another meta-GGA found no magnetic order in half, and typically differed by a factor of two in the rest."}, "caution": "Some of these results are doubtful; see the notes after them.", "structure": {"cell": {"a": 4.839, "b": 3.024, "c": 5.241, "beta": 90.22}, "sites": [["Ti", "2m", 0.2389, 0, 0.3363], ["Ti", "2n", 0.2425, 0.5, 0.8317], ["C", "1a", 0, 0, 0], ["N", "1f", 0, 0.5, 0.5]], "relaxed_in": "r²SCAN", "starting_structure": "a calculated one from the Alexandria database"}, "values": {"log_moment_slope_with_log_volume": null, "hydrostatic_bulk_modulus_GPa": 163}, "ground_state": {"method": "r²SCAN", "program": "dft", "energy_above_hull_meV_per_atom": 42, "magnetic_order": "ferromagnetic", "kind_of_order_is_decided_in_this_method": false}, "notes_on_the_results": {"notes": ["With 2% less and more volume (steps of 0.02 in ln V), and the shape and atoms relaxed, in the same magnetic order, the pressure changes by +3.40 and −3.12 GPa, which is a bulk modulus of 163 GPa. Each 1% of volume changes a by 0.37%, b by 0.33% and c by 0.30%, and the angles too.", "The integral of the spin density's size, which is 0.18 μB per atom, changes by −1.72% when squeezed and by −0.69% when stretched. Those make no single slope, as where the spin state changes. The squeezed side alone gives a d ln m/d ln V of 0.86 and the stretched side −0.34, and neither counts as a result.", "Its elastic constants didn't settle whether the structure is mechanically stable, and these results are for it with its symmetry kept.", "The remaining notes are on the crystal's structure and ground state.", "Another structure of this formula, one from Alexandria in space group P2_1/c, lies 42 meV per atom below the crystal.", "The magnetic order is undecided, since the lowest states are too close to rank with confidence. DFT often gives a metal weak moments that the real one lacks, so this one's may not be real."]}, "run_times": {"this_property": ["r²SCAN relaxation in a fixed cell, 7 runs (6 atoms, 1,120 k-points, spin-polarised): from 19 s (2 steps) to 53 s (4 steps) on 16 vCPUs, summing to 3.5 min."]}}